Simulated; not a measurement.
{"formula": "LaGa4", "space_group": "I4/mmm", "property": "electric field gradients and quadrupole couplings", "method": {"name": "r²SCAN", "program": "dft", "known_error": "In our tests on 74 crystals, 83 quadrupole couplings of various elements lay typically 10% from the measured ones, and within 25% four times in five, though small ones can be far off."}, "notes": ["The gradients are for atoms at rest. Vzz is the tensor's principal value of largest size. A coupling is the size of eQVzz/h, for the isotope's tabulated quadrupole moment Q (Stone, IAEA, INDC(NDS)-0833, 2021). A site's number counts its element's sites in the structure's order."], "caution": "Some of these results are doubtful; see the notes after them.", "structure": {"cell": {"a": 4.518, "c": 10.027}, "sites": [["La", "2a", 0, 0, 0], ["Ga", "4d", 0, 0.5, 0.25], ["Ga", "4e", 0, 0, 0.3768]], "relaxed_in": "r²SCAN", "starting_structure": "a calculated one from the Alexandria database"}, "values": {"sites": {"La": {"Vzz_1e21_V_per_m2": 2.01, "asymmetry": 0.0, "isotope": "139La", "quadrupole_coupling_size_MHz": 10.0, "highest_NQR_line_MHz": 2.15}, "Ga1": {"Vzz_1e21_V_per_m2": -6.11, "asymmetry": 0.0, "Vzz_axis": "along c", "isotope": "69Ga", "quadrupole_coupling_size_MHz": 25.3, "highest_NQR_line_MHz": 12.6}, "Ga2": {"Vzz_1e21_V_per_m2": -0.93, "asymmetry": 0.0, "Vzz_axis": "along c (towards a neighbouring Ga)", "isotope": "69Ga", "quadrupole_coupling_size_MHz": 3.85, "highest_NQR_line_MHz": 1.93}}}, "ground_state": {"method": "r²SCAN", "program": "dft", "energy_above_hull_meV_per_atom": 1, "magnetic_order": "none"}, "notes_on_the_results": {"notes": ["By Löwdin's projections, Ga1's p orbital along the axis of Vzz holds 0.79 electrons, and the two across it 0.63 each on average; Ga2's p orbital along the axis of Vzz holds 0.75 electrons, and the two across it 0.75 each on average. These counts move charge from anions to cations, so they compare only between sites with like neighbours, and to about 0.03 electron. In our tests an imbalance of under 0.2 electron followed the gradient poorly.", "At La, a coarser mesh of k-points may change the gradient by up to a quarter, or by 0.04 × 10²¹ V/m² where it is small."]}, "run_times": {"this_property": ["r²SCAN single point with electric field gradients, 2 runs (5 atoms): 19 s (2,025 k-points) and 31 s (3,888 k-points) on 4 vCPUs (AMD EPYC).", "r²SCAN single point (5 atoms, 864 k-points): 18 s on 4 vCPUs (AMD EPYC).", "Together these used 4.5 vCPU-minutes."]}}